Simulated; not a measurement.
{"formula": "Ca8RhAu2", "space_group": "C2/m", "property": "orbital make-up of the electronic states", "method": {"name": "r²SCAN, with Löwdin's projections of the states", "program": "our DFT code", "known_error": "In our tests on 61 crystals, our DFT code and VASP agreed within 0.05 eV on a centre and 1 point on a share nine times in ten, but another choice of orbitals often changes a share by 10 to 60% of itself, and typically moves a centre by 0.1 eV, or by 0.3 for an early metal's d and 0.7 for a metal's p."}, "notes": ["Our DFT code projects the states on free atoms' orbitals, made orthogonal by Löwdin's method, and our own script averages over energy, so counts and shares are approximate.", "A shell's centre is the mean energy of the middle 80% of its filled states, over all its element's atoms, and its marks are the means around their 10% and 90% points. Its count includes its share of the bonds, so a formally empty shell has one too.", "Energies are from the Fermi level, and states are counted down to −12 eV. A shell may have gaps between its marks, so its centre is a mean and needn't be a level. Weight in a distant band can pull a mark far out, and the centre too.", "Densities of states are of both spins, and are converged to about 5%, except beside narrow peaks and in dips. Those at the Fermi level are averaged over about 0.1 eV, so beside a steep edge they take in its tail.", "The empty d shell of Ca is projected on for the shares, and not for the counts.", "The d shell of Ca is wide enough to take in part of the neighbours' states, so its weight at the Fermi level can be too high.", "These states are calculated without spin–orbit coupling, which would split Au 5d."], "caution": "Some of these results are doubtful; see the notes after them.", "values": {"filled_shells": {"Rh 4d": {"electrons_per_atom": 9.2, "centre_eV": -1.96, "lower_mark_eV": -2.3, "upper_mark_eV": -1.6}, "Au 5d": {"electrons_per_atom": 9.9, "centre_eV": -4.81, "lower_mark_eV": -5.0, "upper_mark_eV": -4.7}}, "states_at_the_fermi_level_per_eV_per_atom": 0.71, "mean_states_per_eV_per_atom_in_ranges_from_the_fermi_level": {"−1.5 to 0 eV": 0.54, "−0.3 to 0 eV": 0.66, "0 to 0.3 eV": 0.76, "0 to 1.5 eV": 0.89}, "shares_at_the_fermi_level_percent": {"Ca 3d": 56, "Rh 4d": 2, "Au 5d": 1, "the rest": 42}, "states_at_the_fermi_level_per_eV_per_atom_of_its_element": {"Ca 3d": 0.55, "Rh 4d": 0.14, "Au 5d": 0.031}}, "structure": {"cell": {"a": 22.169, "b": 4.215, "c": 7.722, "beta": 92.93}, "sites": [["Ca", "4i", 0.104, 0, 0.5239], ["Ca", "4i", 0.1245, 0, 0.0296], ["Ca", "4i", 0.2637, 0, 0.3008], ["Ca", "4i", 0.4931, 0, 0.7705], ["Rh", "2a", 0, 0, 0], ["Au", "4i", 0.336, 0, 0.6793]], "relaxed_in": "r²SCAN", "starting_structure": "a calculated one from the Alexandria database"}, "ground_state": {"method": "r²SCAN", "program": "our DFT code", "energy_above_hull_meV_per_atom": 59, "magnetic_order": "none"}, "notes_on_the_results": {"notes": ["Within 1.5 eV of the Fermi level the density of states, per eV and atom and averaged over about 0.1 eV, is highest (1.09) at +0.90 eV. Within 1.5 eV of the Fermi level it is lowest (0.35) at −0.75 eV.", "The rest of the states lies in shells that aren't named, such as most elements' outer s, or in no orbital, as between the atoms. At the Fermi level it is so large that the named shells are a poor description. Most metals' empty p shells aren't projected on, so their neighbours' counts and shares take in part of that weight."]}, "run_times": {"this_property": ["Our DFT code, r²SCAN single point with density of states, 2 runs (11 atoms, 405 k-points, 2,304-point k-mesh for the density of states): 2.2 to 3.0 min each on 16 vCPUs (Intel Xeon).", "Of these, the runs added for the analysis of the shells (methods run: r²SCAN) used 35 vCPU-minutes.", "Of these, the runs added for the analysis of the Fermi level (methods run: r²SCAN) used 49 vCPU-minutes.", "A calculation may also rest on runs that weren't added for it."]}}